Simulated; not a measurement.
{"material": "amorphous In₁₀S₇₁Se₁₉", "nominal_atomic_percent": {"In": 10.0, "S": 71.0, "Se": 19.0}, "how_its_cells_were_made": "A learned potential (a NEP) cooled 6 melts of about 100 atoms (starting temperature 1200 K) at 0.7 K/ps, under 0.3 GPa, and another, PET-MAD, annealed them. VASP, in r²SCAN+rVV10 without spin, then relaxed each glass's atoms and volume at 0 K. The melts were cooled under a load, which was chosen to bring six trial glasses near their measured densities. So fast a quench leaves more disorder than a real glass has, and the composition may really crystallise or unmix.", "cell": "Number 5 of 6. One cell's values scatter about the glass's.", "atoms_in_the_cell": {"In": 10, "S": 71, "Se": 19}, "structure": {"method": "A learned potential's quench, last relaxed in r²SCAN+rVV10 by our DFT code.", "cubic_cell_side_angstrom": 14.004, "positions_angstrom": {"In": [[3.37, 2.43, 9.45], [10.4, 11.89, 7.14], [6.67, 10.17, 7.85], [8.16, 12.04, 10.99], [7.04, 0.16, 8.14], [10.67, 9.26, 9.44], [2.43, 0.02, 6.86], [4.68, 12.79, 10.51], [1.12, 12.93, 10.14], [3.12, 10.73, 8.11]], "S": [[4.84, 12.28, 13.3], [13.94, 6.86, 3.69], [10.62, 3.34, 1.17], [6.25, 10.65, 10.27], [8.56, 9.48, 4.11], [0.69, 5.16, 7.54], [7.1, 3.85, 12.01], [9.63, 4.44, 2.49], [9.18, 7.59, 3.62], [10.45, 10.37, 12.93], [13.39, 7.82, 1.82], [8.01, 0.74, 2.4], [9.42, 3.06, 4.27], [1.21, 11.65, 0.08], [12.67, 3.62, 1.38], [2.7, 14.0, 4.35], [11.0, 9.5, 7.04], [3.94, 4.32, 10.94], [5.23, 1.45, 13.46], [6.72, 2.09, 2.97], [13.95, 12.63, 12.77], [1.7, 10.54, 3.23], [13.75, 0.51, 13.73], [4.62, 2.11, 6.12], [11.69, 4.33, 6.32], [5.62, 2.37, 7.92], [12.71, 7.68, 4.96], [13.13, 0.27, 9.5], [4.56, 5.64, 7.7], [0.24, 8.45, 10.88], [4.69, 9.76, 2.21], [4.69, 7.77, 12.91], [8.25, 8.27, 8.35], [4.53, 13.01, 7.91], [5.02, 5.68, 5.59], [6.86, 7.25, 9.55], [9.68, 2.17, 10.76], [10.82, 9.15, 0.41], [10.29, 11.76, 9.77], [9.33, 3.09, 8.89], [5.4, 8.23, 3.34], [13.7, 9.59, 5.63], [1.07, 12.07, 7.64], [12.12, 12.19, 1.89], [1.67, 7.85, 9.25], [12.85, 4.3, 7.97], [2.2, 2.76, 13.73], [12.99, 13.74, 2.95], [0.32, 6.67, 0.46], [10.18, 12.08, 2.49], [0.61, 7.24, 7.65], [2.26, 4.02, 4.5], [10.91, 7.33, 10.98], [2.67, 9.31, 1.93], [1.7, 4.05, 2.59], [6.14, 13.57, 0.12], [13.33, 1.91, 10.68], [6.42, 3.03, 13.79], [11.79, 13.79, 6.32], [1.58, 9.43, 5.03], [6.05, 6.76, 1.95], [9.16, 3.71, 11.97], [3.24, 3.11, 1.43], [9.46, 7.38, 0.32], [9.89, 1.31, 3.58], [3.19, 5.95, 4.84], [6.38, 5.47, 8.61], [13.14, 10.02, 10.44], [2.89, 0.55, 11.0], [6.86, 0.17, 10.62], [1.82, 2.25, 7.6]], "Se": [[4.58, 9.24, 6.72], [8.75, 11.82, 13.48], [2.74, 10.9, 10.72], [6.4, 8.93, 13.4], [10.24, 6.01, 6.96], [12.17, 1.39, 12.49], [10.4, 10.71, 4.28], [12.99, 5.06, 13.68], [12.84, 6.59, 10.39], [4.65, 13.13, 4.18], [2.15, 4.45, 12.24], [6.12, 0.92, 4.94], [7.82, 12.15, 6.57], [9.27, 1.41, 7.5], [2.92, 12.89, 0.56], [8.65, 6.22, 5.3], [4.4, 6.23, 0.71], [8.27, 7.61, 12.58], [13.41, 13.03, 5.01]]}}, "density": {"method": "The volume that VASP's r²SCAN+rVV10 gave after the learned potential's quench.", "known_error": "It was about 4% under the measured density in 32 chalcogenide glasses and films.", "g_per_cm3": 2.98}, "thermal_conductivity": {"method": "Calculated by the harmonic theory of Allen and Feldman, in r²SCAN+rVV10 without spin, by our plane-wave PAW DFT code. That relaxed the cell's atoms again at its volume, to 0.003 eV/Å, and found its force constants by perturbation theory, at 300 eV and Γ. They were interpolated to 4×4×4 wavevectors, with the long-ranged forces of the Born charges. A mode's diffusivity sums its couplings to the others by the heat flux, and we gave that sum's delta function a Gaussian's standard deviation of 0.55 meV, which is four spacings of the lower half of the modes. The modes have Bose–Einstein statistics, and the structure is frozen at every temperature. Anharmonicity, the long free paths of sound waves, any electrons' heat and a film's interfaces are left out.", "known_error": "It usually reads low, and it failed its check on changes. For about 35 chalcogenide glasses and films at room temperature, it gave a median of about 0.75 of the measured value, and 0.6 to 1.15 for eight in ten. Most bulk selenides read about 0.7, as did Ge₂Sb₂Te₅, the best-measured film, while one laboratory's films and two Te-rich glasses mostly read high. It followed the changes among bulk Ge–Ga–Se glasses, but among like tellurides it did worse than assuming none. Other temperatures are unchecked, and many such glasses soften or crystallise below 600 K.", "at_300_k_w_per_m_k": 0.136, "along_x_y_and_z_at_300_k_w_per_m_k": [0.139, 0.118, 0.151], "by_temperature_w_per_m_k": {"100 K": 0.123, "150 K": 0.13, "200 K": 0.133, "250 K": 0.135, "300 K": 0.136, "400 K": 0.137, "500 K": 0.138, "600 K": 0.138}}, "dielectric_response": {"method": "Perturbation theory in r²SCAN+rVV10 by our DFT code, on one shifted k-point, with the ions' part from the harmonic modes at Γ. One soft mode can dominate that part in a cell.", "known_error": "These weren't checked against measurements, and defect levels in a quenched cell's gap can inflate them. In 99 chalcogenide cells the electronic constant was a median 6% above that of a method in VASP, and the static one 9%.", "electronic_dielectric_constant": 5.69, "static_dielectric_constant": 8.1, "mean_born_charges_e": {"In": 2.65, "S": -0.33, "Se": -0.15}}, "run_times": ["r²SCAN+rVV10 relaxation, perturbation theory with a field and Allen–Feldman sums in our DFT code (100 atoms): 626 s on 16 vCPUs (AMD EPYC)."]}